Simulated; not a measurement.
{"formula": "Na3HoCl6", "space_group": "P2_1/c", "property": "Bader charges", "method": {"name": "r²SCAN+rVV10, with Bader's analysis of the density", "program": "our DFT code", "known_error": "In our tests on ten compounds of lanthanides with 4f in the core, our DFT code's charge on the lanthanide was 0.03 to 0.08 e higher than VASP's, and no other element's differed by more."}, "notes": ["A Bader charge is not an oxidation state: in a salt it's usually smaller, and in an alloy it also counts how the atoms share the space.", "Our own script averages the atoms' charges, and gives any maximum of the density on a bond between two like atoms of a non-metal or metalloid to those atoms.", "The remaining notes are on the crystal's structure and ground state.", "Ho is calculated as trivalent, with its 4f electrons held in the core, so their moment and levels are left out. Its PAW file is pslibrary's, regenerated with an added f projector that was set by agreement with VASP.", "The gap in r²SCAN+rVV10 is usually too narrow, but the 4f levels that are left out, above all Pr's and Tb's, can really lie inside a wide gap, and make the real one narrower still."], "caution": "The crystal's structure or ground state is in some doubt; see the notes after the results.", "structure": {"cell": {"a": 6.688, "b": 7.215, "c": 11.913, "beta": 122.94}, "sites": [["Na", "2a", 0, 0, 0], ["Na", "4e", 0.2079, 0.0884, 0.7422], ["Ho", "2d", 0.5, 0, 0.5], ["Cl", "4e", 0.1129, 0.1799, 0.4316], ["Cl", "4e", 0.2529, 0.8074, 0.921], ["Cl", "4e", 0.4052, 0.0614, 0.2583]], "relaxed_in": "r²SCAN+rVV10", "starting_structure": "a measured one from the Crystallography Open Database"}, "values": {"mean_charges_e": {"Na": 0.89, "Ho": 2.13, "Cl": -0.8}, "mean_basin_volumes_Å3": {"Na": 9.5, "Ho": 14.4, "Cl": 33.0}}, "ground_state": {"method": "r²SCAN+rVV10", "program": "our DFT code", "energy_above_hull_meV_per_atom": 4, "magnetic_order_without_4f_moments": "none"}, "notes_on_the_results": {"notes": ["The remaining notes are on the crystal's structure and ground state.", "Its volume ends 5% smaller than in the measured structure from which it began, which is beyond the usual error."]}, "run_times": {"this_property": ["Our DFT code, r²SCAN+rVV10 single point with Bader charges (20 atoms, 90 k-points): 19 s on 16 vCPUs (AMD EPYC)."]}}